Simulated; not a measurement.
{"formula": "BiNbO4", "space_group": "C2/c", "property": "phonon spectrum", "method": {"name": "harmonic phonons by finite displacements in r²SCAN", "program": "Our DFT code for the forces and phonopy 4.13 for the interpolation, with our own scripts for the force constants and sums", "known_error": "In our tests of r²SCAN, 11 of 136 crystals with a measured structure had an imaginary mode, and in 7 crystals whose lowest mode was at 20i to 73i cm⁻¹, VASP's lay within 9 cm⁻¹ of it."}, "notes": ["The force constants are from frozen waves at 6 distinct wavevectors, on a superlattice that is at least 9 Å across.", "The LO–TO splitting is from Born charges and ε∞ found by perturbation theory in our DFT code with r²SCAN.", "The zone's boundary is listed only where a wave doubles the cell.", "The dispersion's lines are in the reciprocal axes of the conventional cell, and run from Γ up to the wave that doubles the primitive cell. A point with * is interpolated, which is least sure for the lowest branches, and can make a real mode imaginary. At ζ = 0 the longitudinal modes have their shift for that direction. On a superlattice under 10 Å across, a low mode with * can be off by half or more, as one was in our test of HfVGe.", "A negative frequency is an imaginary one.", "Wavevectors q are in the reciprocal axes of the conventional cell.", "The vibrations are calculated without spin–orbit coupling, which can shift them with such heavy atoms."], "caution": "Some of these results are doubtful; see the notes after them.", "structure": {"cell": {"a": 12.155, "b": 4.968, "c": 5.635, "beta": 100.46}, "sites": [["Bi", "4e", 0, 0.2198, 0.25], ["Nb", "4c", 0.25, 0.25, 0], ["O", "8f", 0.0967, 0.0898, 0.9519], ["O", "8f", 0.1979, 0.5178, 0.7391]], "relaxed_in": "r²SCAN", "starting_structure": "a calculated one from the Open Quantum Materials Database"}, "values": {"has_imaginary_modes": true, "most_imaginary_frequency_cm-1": -173, "most_imaginary_at": "Γ", "highest_frequency_cm-1": 870, "optical_frequencies_at_gamma_cm-1": [-173, -135, 43, 67, 92, 98, 127, 144, 145, 194, 212, 213, 247, 250, 252, 307, 311, 332, 353, 365, 367, 397, 417, 426, 450, 460, 477, 534, 557, 588, 591, 734, 869], "frequencies_at_zone_boundary_cm-1": {"q = (1, 0, 0)": [-154, -130, 33, 48, 83, 83, 87, 90, 110, 137, 142, 176, 187, 191, 223, 236, 254, 270, 295, 299, 334, 378, 390, 400, 403, 434, 460, 461, 465, 496, 554, 581, 602, 715, 740, 868], "q = (1/2, 1/2, 1/2)": [-120, -114, 34, 40, 61, 88, 100, 129, 151, 156, 185, 196, 208, 224, 230, 255, 272, 285, 298, 304, 337, 340, 367, 371, 384, 404, 430, 452, 460, 470, 546, 563, 643, 654, 823, 827], "q = (0, 0, 1/2)": [35, 35, 69, 69, 131, 131, 139, 139, 165, 165, 183, 183, 241, 241, 247, 247, 279, 279, 311, 311, 335, 335, 358, 358, 378, 378, 447, 447, 510, 510, 562, 562, 644, 644, 835, 835], "q = (1/2, 1/2, 0)": [38, 58, 60, 94, 100, 110, 114, 119, 137, 154, 184, 203, 229, 229, 246, 254, 265, 277, 280, 313, 337, 353, 364, 371, 381, 413, 429, 437, 487, 512, 524, 589, 616, 662, 825, 831], "q = (1, 0, 1/2)": [67, 67, 83, 83, 97, 97, 132, 132, 175, 175, 212, 212, 235, 235, 256, 256, 266, 266, 281, 281, 347, 347, 351, 351, 401, 401, 466, 466, 505, 505, 561, 561, 656, 656, 824, 824]}, "dispersion_cm-1": {"(ζ, 0, 0)": {"ζ = 0": [-166, -135, 0, 0, 0, 67, 92, 94, 127, 144, 145, 189, 212, 213, 213, 247, 250, 274, 310, 311, 332, 353, 365, 397, 417, 426, 450, 460, 477, 489, 557, 588, 591, 721, 734, 869], "ζ = 1/2*": [-161, -132, 30, 34, 62, 73, 91, 93, 117, 136, 142, 189, 194, 201, 230, 235, 245, 286, 287, 307, 334, 369, 379, 398, 412, 434, 439, 464, 474, 493, 556, 585, 597, 718, 738, 868], "ζ = 1": [-154, -130, 33, 48, 83, 83, 87, 90, 110, 137, 142, 176, 187, 191, 223, 236, 254, 270, 295, 299, 334, 378, 390, 400, 403, 434, 460, 461, 465, 496, 554, 581, 602, 715, 740, 868]}, "(0, ζ, 0)": {"ζ = 0": [-173, 0, 0, 0, 43, 67, 76, 92, 98, 144, 145, 194, 196, 213, 247, 250, 252, 295, 307, 332, 337, 365, 367, 369, 397, 426, 435, 450, 460, 534, 557, 574, 591, 734, 751, 869], "ζ = 1/2*": [49, 53, 64, 70, 112, 116, 119, 121, 132, 153, 182, 206, 217, 237, 243, 254, 265, 284, 284, 318, 331, 348, 356, 379, 394, 398, 415, 448, 493, 508, 522, 590, 616, 663, 814, 841], "ζ = 1": [-154, -130, 33, 48, 83, 83, 87, 90, 110, 137, 142, 176, 187, 191, 223, 236, 254, 270, 295, 299, 334, 378, 390, 400, 403, 434, 460, 461, 465, 496, 554, 581, 602, 715, 740, 868]}, "(0, 0, ζ)": {"ζ = 0": [-135, 0, 0, 0, 32, 67, 75, 92, 127, 144, 145, 191, 212, 213, 231, 247, 250, 281, 311, 330, 332, 353, 365, 397, 416, 417, 426, 450, 477, 534, 557, 588, 591, 734, 736, 869], "ζ = 1/4*": [-30, 19, 57, 57, 83, 96, 115, 130, 138, 140, 146, 188, 211, 221, 258, 260, 269, 276, 292, 323, 330, 346, 365, 376, 397, 400, 442, 450, 491, 518, 565, 569, 615, 685, 788, 862], "ζ = 1/2": [35, 35, 69, 69, 131, 131, 139, 139, 165, 165, 183, 183, 241, 241, 247, 247, 279, 279, 311, 311, 335, 335, 358, 358, 378, 378, 447, 447, 510, 510, 562, 562, 644, 644, 835, 835]}}, "density_of_states": {"bin_width_cm-1": 50, "percent_of_modes": [4, 9, 11, 7, 9, 10, 7, 10, 6, 6, 3, 4, 3, 2, 1, 1, 3, 1], "percent_imaginary": 2.3}, "mean_frequency_cm-1": null, "zero_point_energy_meV_per_atom": null, "vibrational_entropy_J_per_K_mol_atoms": null, "isochoric_heat_capacity_J_per_K_mol_atoms": null}, "measured": ["Measured on BiNbO4 (Pnna): highest zone-centre phonon 894 cm⁻¹ (powder, Raman scattering at room temperature)."], "ground_state": {"method": "r²SCAN", "program": "our DFT code", "energy_above_hull_meV_per_atom": 21, "magnetic_order": "none"}, "notes_on_the_results": {"notes": ["There are imaginary modes at 3 of the 6 wavevectors that were calculated. The lowest calculated mode is 173i cm⁻¹ at Γ. It has 53% of its kinetic energy on O and 45% on Nb, and moves the atoms mostly along c. O moves furthest. So the crystal would distort at 0 K, unless zero-point motion prevents it. Heat can make such a structure stable, which harmonic phonons can't show.", "The optical frequencies at Γ are without the shift of the longitudinal modes, which takes none above the highest.", "The sums over the modes don't count as values, since they need every mode to be real. With every imaginary mode, which is 2.3% of all, taken as a real one of the same size, the sums over the zone give a mean frequency of 321 cm⁻¹, a zero-point energy of 59.6 meV per atom, and at 298 K an entropy of 23.5 and a heat capacity of 19.9 J/(K·mol of atoms).", "The remaining notes are on the crystal's structure and ground state.", "The crystal's relaxation moved far from the starting structure.", "The crystal lies 21 meV per atom above another structure of this formula, a measured one (COD 1532718) in space group Pnna.", "Without spin–orbit coupling, a wide gap in r²SCAN of an oxide of Bi is typically within about 10% of the measured edge of absorption."]}, "run_times": {"this_property": ["Our DFT code, r²SCAN single point, 23 runs (12 atoms, 120 k-points): 14 to 39 s each on 4 vCPUs, summing to 9.9 min.", "Our DFT code, r²SCAN single point, 68 runs (24 atoms, 60 k-points): 9 to 46 s each on 16 vCPUs, summing to 18 min.", "Our DFT code, r²SCAN DFPT permittivity and Born charges with their ground state (12 atoms, 100 k-points, further k-points of its own for the field's response): 25 s on 16 vCPUs (Intel Xeon).", "phonopy, phonon spectrum and thermal properties from given force constants (12 atoms): 16 s on 4 vCPUs (Intel Xeon).", "phonopy, phonon density of states from given force constants (12 atoms): 7 s on 4 vCPUs (Intel Xeon).", "phonopy, phonon dispersion from given force constants (12 atoms): 1 s on 4 vCPUs (Intel Xeon).", "Together these used 5.6 vCPU-hours."]}}